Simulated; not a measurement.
{"formula": "Ba3CdTe2O9", "space_group": "P-3m1", "property": "relaxed structure and formation energy", "method": {"name": "r²SCAN", "program": "dft", "known_error": "On oxides and halides in our tests, it missed measured formation enthalpies by 0.07 eV per atom and volumes by 1% on average. Its competing phases and elements may have used any of our builds. Put on one zero, their energies agreed within 0.13 meV per atom in nine of ten, but about one magnetic run in fifty ended in another state."}, "notes": ["A learned potential took the relaxation's first steps, and DFT finished it. No distortion of lower symmetry was looked for, except any that an order of spins or orbitals brings, so the crystal may be unstable against one.", "The values with spin–orbit coupling rest on a further run, with no atom moved. All the others leave it out.", "The hull is built from a list of measured and predicted phases of these elements, in the same method. Most of those were relaxed by a learned potential and then loosely by DFT, which in a few left the potential's cell as it was.", "A label such as Ba1 counts that element's sites, in the structure's order.", "The formation energy is relative to bcc Ba, hcp Cd, trigonal Te and O₂ molecules.", "Our list of phases has no other structure of this formula, so none was compared."], "caution": "Some of these results are doubtful; see the notes after them.", "values": {"formation_energy_eV_per_atom": -2.059, "energy_above_hull_meV_per_atom": 87, "cohesive_energy_eV_per_atom": 4.54, "band_gap_eV": 0.0, "states_at_fermi_level_per_eV_per_atom": 0.013, "unenhanced_sommerfeld_coefficient_mJ_per_K2_per_mol_of_atoms": 0.03, "density_g_per_cm3": 6.74, "volume_Å3_per_atom": 15.18, "magnetic_order": "none", "formation_energy_with_spin_orbit_eV_per_atom": -2.05, "band_gap_with_spin_orbit_eV": 0.0, "states_at_fermi_level_with_spin_orbit_per_eV_per_atom": 0.013, "dimensions_of_bonding": 3, "is_polar": false, "nearest_neighbours_Å": {"Te–O": 1.95, "Cd–O": 2.26, "Ba–O": 2.99}, "neighbours": {"Ba1": "12 O (6 at 2.99 and 6 at 3.00 Å) [BaO₁₂ cuboctahedron]", "Ba2": "12 O (6 at 2.99 and 6 at 3.00 Å) [BaO₁₂ cuboctahedron]", "Cd": "6 O at 2.26 Å [CdO₆ octahedron]", "Te": "6 O (3 at 1.95 and 3 at 2.14 Å) [TeO₆ octahedron]", "O1": "2 Te at 2.14 Å (180° apart) and 4 Ba (2 at 2.99 and 2 at 3.00 Å)", "O2": "1 Te at 1.95 Å, 1 Cd at 2.26 Å (Te–O–Cd 179°) and 4 Ba (2 at 2.99 and 2 at 3.00 Å)"}, "shortest_distances_of_other_pairs_Å": {"Ba–Cd": 3.65}, "lowest_mixture_of_other_formulas": [{"formula": "Ba2CdTeO6", "space_group": "Fm-3m", "share_of_atoms": 0.667, "formation_energy_eV_per_atom": -2.17, "structure_is_from": "OQMD"}, {"formula": "BaTeO3", "space_group": "P2_1/m", "share_of_atoms": 0.333, "formation_energy_eV_per_atom": -2.097, "structure_is_from": "the Materials Project"}], "energy_above_that_mixture_meV_per_atom": 87}, "structure": {"cell": {"a": 5.998, "c": 7.306}, "sites": [["Ba", "1a", 0, 0, 0], ["Ba", "2d", "1/3", "2/3", 0.3334], ["Cd", "1b", 0, 0, 0.5], ["Te", "2d", "1/3", "2/3", 0.8279], ["O", "3e", 0.5, 0, 0], ["O", "6i", 0.1781, 0.8219, 0.6778]], "relaxed_in": "r²SCAN", "before_relaxation": {"source": "a calculated one from the Alexandria database", "space_group": "P-3m1", "cell": {"a": 6.065, "c": 7.402}, "sites": [["Ba", "1a", 0, 0, 0], ["Ba", "2d", "1/3", "2/3", 0.3339], ["Cd", "1b", 0, 0, 0.5], ["Te", "2d", "1/3", "2/3", 0.8289], ["O", "3e", 0.5, 0, 0], ["O", "6i", 0.1779, 0.8221, 0.6787]]}}, "notes_on_the_results": {"notes": ["The states at the Fermi level are averaged over about 0.1 eV. The mesh of k-points doesn't resolve so few, so they and the Sommerfeld coefficient are only rough.", "Through its 12 O, Ba1 shares faces with 6 Ba, 2 Cd and 6 Te, and corners with 12 Ba. Through its 12 O, Ba2 shares faces with 6 Ba, 3 Cd and 5 Te, and corners with 12 Ba. Through its 6 O, Cd shares faces with 8 Ba, and corners with 6 Te. Through its 6 O, Te shares faces with 8 Ba, and corners with 3 Cd and 3 Te (Te–O–Te 180°).", "No lower state came from starting with parallel spins.", "It has no gap, as the valence and conduction bands overlap, by at least 0.27 eV.", "With spin–orbit coupling it has no gap, as the valence and conduction bands overlap by at least 0.23 eV. Without it there is none, as they overlap by at least 0.27 eV. The two overlaps come from different k-points, so a change in them needn't all be the coupling's.", "Its bands, in r²SCAN, touch or overlap only slightly, and that functional can close a real gap."]}, "run_times": {"relaxation_and_ground_state": ["The learned potential PET-MAD, first guess at the structure, which DFT may not use (15 atoms): 12 s on 4 vCPUs (AMD EPYC).", "r²SCAN single point, 5 runs (15 atoms): from 21 s (100 k-points, light settings) to 35 s (100 k-points, spin-polarised, light settings) on 4 vCPUs (Intel Xeon), summing to 2.2 min.", "r²SCAN single point (15 atoms, 525 k-points): 24 s on 16 vCPUs (Intel Xeon).", "r²SCAN relaxation (15 atoms, 100 k-points, 5 steps): 13 s on 16 vCPUs (Intel Xeon).", "r²SCAN single point with band energies, 2 runs (15 atoms, 243 k-points): 12 s (bands at 117 k-points) and 31 s (bands at 396 k-points) on 16 vCPUs (Intel Xeon).", "r²SCAN single point with band energies (15 atoms, 243 k-points, bands at 6 k-points): 19 s on 4 vCPUs (Intel Xeon).", "r²SCAN single point with density of states (15 atoms, 100 k-points, 800-point k-mesh for the density of states): 13 s on 16 vCPUs (Intel Xeon).", "r²SCAN+SOC single point with density of states (15 atoms, 100 k-points, 800-point k-mesh for the density of states): 2.5 min on 16 vCPUs (Intel Xeon).", "r²SCAN+SOC single point with band energies (15 atoms, 100 k-points, bands at 8 k-points): 15 s on 16 vCPUs (Intel Xeon).", "Together these used 80 vCPU-minutes."]}}